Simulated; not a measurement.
{"fragment": "H2O", "formula": "H2O", "face": "HfN(100)", "about": "Part of a network of reactions for the thermal atomic layer deposition of HfN on itself. The slab was cut from the crystal at rev-vdW-DF2's lattice (a = 4.529 Å), and is 6.9 Å thick, with its lowest 50% of atoms held and Hf and N outermost. In rev-vdW-DF2 it had the lowest surface energy of 6 endings with the film's own formula, of 6 low-index faces that aren't polar, each in its smallest cell. In rev-vdW-DF2's tests of this slab with Cl, CO and an adatom, a finer k-mesh than the energies' moved an energy of adsorption by up to 0.02 eV (1.1%), a wider cell (where the site was the same) by 0.01 eV (0.6%), and more held layers by 0.07 eV (3.0%), where the percentages are of those energies' mean size. Its low work function can bring the program's warning of density in the vacuum, but 7.5 Å more vacuum moved the energies of NH₃, NH₂ and Br by at most 0.001 eV (0.1% of their binding). Vibrations are taken on a rigid slab, so by the reduced mass the stretch of a bond to one of its N, other than H's, can be a quarter or more too low.", "method": "Plane-wave PAW DFT. rev-vdW-DF2 made the structures and vibrations, from starts that learned potentials proposed, and r²SCAN+rVV10, optB88-vdW and RPBE are single points on those structures. optB88-vdW is close kin to rev-vdW-DF2, so their agreement shows little, and RPBE has no dispersion, so it binds large fragments too weakly. A star marks what is adsorbed. Each fragment is alone in its cell on a clean face, where a film that grows is crowded and rough. Energies are electronic, with no zero-point energy unless they say so. The slab is Hf40N40, with its lowest 40 atoms held, in a cell of 1.03 nm² by 22.5 Å, with a dipole correction. Its k-mesh is 2×2 shifted for structures and 3×3 for energies, which are extrapolated from a Gaussian smearing of 0.2 eV. Each energy had a search for lower electronic states. rev-vdW-DF2's also tested for a magnet, and the other methods have spin only where it found one. Free molecules and solids were relaxed in rev-vdW-DF2 too, in cells and meshes of their own, and each method has one cutoff for them and the slab. Atoms count as bonded within 1.22 times the sum of their covalent radii plus 0.1 Å, and hollows of different stacking aren't told apart. Wavenumbers are with the slab held still, so by the reduced mass the stretch of a bond to one of its atoms is too low, by up to about half where that atom is much the lighter.", "search": "The learned potential PET-MAD relaxed 32 starts, which were made by docking it at random sites. It then tried 16 changes to the lowest. Another learned potential relaxed 96 more starts. DFT relaxed 2 of the proposed structures.", "known_errors": ["Against 9 binding energies of H, O and small molecules on Ru, Rh and Ir, derived from measurements, the mean absolute error was 0.33 eV (29% of the mean size) in rev-vdW-DF2, 0.49 (43%) in r²SCAN+rVV10, 0.33 (29%) in optB88-vdW and 0.29 (25%) in RPBE. In rev-vdW-DF2, all of them were too strong. RPBE's error is mostly that of NH₃ and two alkanes, which it binds too weakly or not at all. In rev-vdW-DF2, 7 differences between them of over 0.2 eV (0.61 on average) were 25% off, and 100% had the right sign. So rev-vdW-DF2 missed our pass mark (0.2 eV and 25%, with differences under 50% off and 85% right in sign). Trends between faces are barely tested. No measured case had a halogen, a precursor or a large ligand, or was on Mo or a compound.", "A random 75 early fragments were searched again, about three times as hard and from another seed. In rev-vdW-DF2 that found a state over 0.1 eV lower (3% of a mean formation energy) in 6 of them, by at most 0.8 eV. The larger ones among them had had about 50 to 65 starts on PET-MAD, where later ones have 112."], "adsorption_energy_eV": {"reaction": "H2O(g) → H2O*", "rev-vdW-DF2": -0.79, "r²SCAN+rVV10": -0.9, "optB88-vdW": -0.82, "RPBE": -0.36, "range": "0.54 eV, 75% of their mean size (0.11 eV without RPBE)", "signs": "agree"}, "desorption": {"about": "Whole, by detailed balance with an ideal gas, assuming that every collision sticks with no barrier, on 15 sites a nm². It may react sooner. The adsorbate's atoms vibrate harmonically on a rigid slab, with imaginary modes and those under 50 cm⁻¹ raised to that, which understates the entropy of what is loosely bound.", "°C": [200, 300, 400], "rev-vdW-DF2_zero_point_change_on_adsorbing_eV": 0.06, "free_energy_of_adsorption_at_10_Pa_eV": {"rev-vdW-DF2": [0.28, 0.49, 0.7], "r²SCAN+rVV10": [0.16, 0.37, 0.58], "optB88-vdW": [0.24, 0.45, 0.66], "RPBE": [0.7, 0.91, 1.12]}, "log10_rate_constant_per_s": {"rev-vdW-DF2": [7.3, 8.6, 9.4], "r²SCAN+rVV10": [6.0, 7.5, 8.5], "optB88-vdW": [6.9, 8.2, 9.2], "RPBE": [11.8, 12.3, 12.6], "range": [5.8, 4.8, 4.1], "range_without_RPBE": [1.3, 1.1, 0.9]}}, "in_rev-vdW-DF2": {"bonded": "O to 1 Hf", "bonds_to_the_slab_Å": {"O1–Hf(s)": [2.36]}, "own_bonds_Å": {"O1–H2": 0.98, "O1–H3": 0.98}, "bader_charge_e": -0.08, "bader_charges_e": {"O1": -1.17, "H2": 0.55, "H3": 0.55}, "work_function_eV": {"clean": 2.87, "with_it": 2.8}, "d_band_centre_of_the_bonded_atoms_when_clean_eV": 1.44, "largest_move_of_a_slab_atom_Å": 0.06, "wavenumbers_cm-1": "77 87 145 265 462 526 1534 3451 3531", "structure_Å": "O1 0.00 0.00 2.27; H2 -0.29 -0.91 2.50; H3 -0.76 0.58 2.51; Hf(s) 0.20 0.07 -0.08"}, "run_times": ["a search for a fragment's poses with the learned potential PET-MAD (83 atoms): 117 s on 16 vCPUs (AMD EPYC).", "relaxations with a learned potential, and not DFT (83 atoms): 12 s on one shared H100.", "rev-vdW-DF2 relaxation of a slab, 3 runs (80 to 83 atoms): 41 to 138 s each on 16 vCPUs (AMD EPYC, Intel Xeon).", "rev-vdW-DF2 single point on a slab, with a search for lower electronic states, 3 runs (80 to 83 atoms): 29 to 457 s each on 16 vCPUs (AMD EPYC).", "r²SCAN+rVV10 single point on a slab, with a search for lower electronic states, 2 runs (80 to 83 atoms): 301 to 399 s each on 16 vCPUs (Intel Xeon).", "optB88-vdW single point on a slab, with a search for lower electronic states, 2 runs (80 to 83 atoms): 56 to 164 s each on 16 vCPUs (AMD EPYC, Intel Xeon).", "RPBE single point on a slab, with a search for lower electronic states, 2 runs (80 to 83 atoms): 51 to 62 s each on 16 vCPUs (AMD EPYC).", "rev-vdW-DF2 force constants of an adsorbate by finite differences in the DFT code (83 atoms): 1,624 s on 16 vCPUs (Intel Xeon)."]}